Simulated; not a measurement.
{"formula": "CsNF6", "space_group": "R-3m", "property": "relaxed structure and formation energy", "method": {"name": "r²SCAN", "program": "dft", "known_error": "On oxides and halides in our tests, it missed measured formation enthalpies by 0.07 eV per atom and volumes by 1% on average. Its competing phases and elements may have used any of our builds. Put on one zero, their energies agreed within 0.13 meV per atom in nine of ten, but about one magnetic run in fifty ended in another state."}, "notes": ["A learned potential took the relaxation's first steps, and DFT finished it. No distortion of lower symmetry was looked for, except any that an order of spins or orbitals brings, so the crystal may be unstable against one.", "The hull is built from a list of measured and predicted phases of these elements, in the same method. Most of those were relaxed by a learned potential and then loosely by DFT, which in a few left the potential's cell as it was.", "The formation energy is relative to bcc Cs, N₂ molecules and F₂ molecules.", "Our list of phases has no other structure of this formula, so none was compared.", "The gap of a halide in r²SCAN is typically 25 to 35% too narrow, by our tests."], "values": {"formation_energy_eV_per_atom": -0.818, "energy_above_hull_meV_per_atom": 235, "cohesive_energy_eV_per_atom": 2.16, "band_gap_eV": 2.62, "gap_is_direct": false, "least_direct_gap_eV": 2.74, "density_g_per_cm3": 3.38, "volume_Å3_per_atom": 16.01, "magnetic_order": "none", "dimensions_of_bonding": 3, "is_polar": false, "nearest_neighbours_Å": {"N–F": 1.56, "Cs–F": 3.18}, "neighbours": {"Cs": "18 F (12 at 3.18 and 6 at 3.76 Å)", "N": "6 F at 1.56 Å", "F": "1 N at 1.56 Å and 3 Cs (2 at 3.18 and 1 at 3.76 Å)"}, "shortest_distances_of_other_pairs_Å": {"Cs–N": 4.0}, "lowest_mixture_of_other_formulas": [{"formula": "CsF3", "space_group": "R-3m", "share_of_atoms": 0.5, "formation_energy_eV_per_atom": -1.58, "structure_is_from": "our own calculations"}, {"formula": "NF3", "space_group": "Pnma", "share_of_atoms": 0.5, "formation_energy_eV_per_atom": -0.527, "structure_is_from": "Alexandria"}], "energy_above_that_mixture_meV_per_atom": 235}, "structure": {"cell": {"a": 5.691, "c": 13.694}, "sites": [["Cs", "3a", 0, 0, 0], ["N", "3b", 0, 0, 0.5], ["F", "18h", 0.1297, 0.8703, 0.4342]], "relaxed_in": "r²SCAN", "before_relaxation": {"source": "a calculated one, made by putting other elements into a structure from the Materials Project or the Crystallography Open Database and relaxing it with the learned potential PET-OMat", "space_group": "R-3m", "cell": {"a": 5.674, "c": 14.719}, "sites": [["Cs", "3a", 0, 0, 0], ["N", "3b", 0, 0, 0.5], ["F", "18h", 0.1321, 0.8679, 0.438]]}}, "notes_on_the_results": {"notes": ["No moments survive from a start with parallel spins.", "The band gap is indirect, from the zone-boundary point k = (0, 0, 1.5) to Γ. The least direct gap lies at Γ. Here k is in the reciprocal axes of the conventional cell."]}, "run_times": {"relaxation_and_ground_state": ["r²SCAN single point, 2 runs (8 atoms): 6 s (4×4×4 k-mesh, spin-polarised) and 9 s (7×7×7 k-mesh) on 4 vCPUs (Intel Xeon).", "r²SCAN relaxation (8 atoms, 4×4×4 k-mesh, 6 steps): 22 s on 4 vCPUs (AMD EPYC 7R43).", "r²SCAN single point with band energies, 2 runs (8 atoms, 4×4×4 k-mesh): 5 s (bands at 25 k-points) and 6 s (bands at 61 k-points) on 4 vCPUs (Intel Xeon 6975P-C).", "Together these used 3.2 vCPU-minutes."]}}